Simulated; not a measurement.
{"formula": "MgZn2MnS4", "space_group": "I-42m", "property": "electric field gradients and quadrupole couplings", "method": {"name": "r²SCAN", "program": "dft", "known_error": "In our tests on 74 crystals, none a known magnet or with a U, 83 quadrupole couplings lay typically 10% from the measured ones, but small ones can be far off, and in four salts with nearly degenerate d orbitals Fe's Mössbauer splittings were mostly 1.6 to 3 times too large."}, "notes": ["The gradients are for atoms at rest. Vzz is the tensor's principal value of largest size. A coupling is the size of eQVzz/h, for the isotope's tabulated quadrupole moment Q (Stone, IAEA, INDC(NDS)-0833, 2021).", "The gradients are those of the magnetic state, whose order, uneven filling of the orbitals or slight distortion can give a site a gradient or an asymmetry that the structure's symmetry forbids. Where it makes a site's atoms differ, the largest is given. An NQR line leaves out the hyperfine field of that order, which would split it.", "The remaining notes are on the crystal's structure and ground state.", "r²SCAN can choose the wrong magnetic order, or give one to a crystal that really has none."], "caution": "Some of these results are doubtful; see the notes after them.", "structure": {"cell": {"a": 5.488, "c": 11.092}, "sites": [["Mg", "2a", 0, 0, 0], ["Zn", "4d", 0, 0.5, 0.25], ["Mn", "2b", 0, 0, 0.5], ["S", "8i", 0.2477, 0.2477, 0.3694]], "relaxed_in": "r²SCAN", "starting_structure": "a calculated one from the Alexandria database"}, "values": {"sites": {"Mg": {"Vzz_1e21_V_per_m2": -0.34, "asymmetry": 0.0, "isotope": "25Mg", "quadrupole_coupling_size_MHz": 1.63, "highest_NQR_line_MHz": 0.488}, "Zn": {"Vzz_1e21_V_per_m2": 0.7, "asymmetry": 0.01, "isotope": "67Zn", "quadrupole_coupling_size_MHz": 2.07, "highest_NQR_line_MHz": 0.62}, "Mn": {"Vzz_1e21_V_per_m2": -1.2, "asymmetry": 0.01, "Vzz_axis": "along c", "isotope": "55Mn", "quadrupole_coupling_size_MHz": 9.54, "highest_NQR_line_MHz": 2.86}, "S": {"Vzz_1e21_V_per_m2": -3.89, "asymmetry": 0.86, "isotope": "33S", "quadrupole_coupling_size_MHz": 6.53, "highest_NQR_line_MHz": 3.65}}}, "ground_state": {"method": "r²SCAN", "program": "dft", "energy_above_hull_meV_per_atom": 30, "magnetic_order": "antiferromagnetic"}, "notes_on_the_results": {"notes": ["By Löwdin's projections, Mn's d orbitals hold 5.35 electrons, and dxy + dx²−y² − (dxz + dyz)/2 − dz² is −0.01, with z along the axis of Vzz. These counts move charge from anions to cations, so they compare only between sites with like neighbours, and to about 0.03 electron. A positive imbalance makes Vzz more positive, but uneven p orbitals, which aren't counted, often outweigh it.", "Where the asymmetry is near 1, Vzz's sign and axis say little.", "The remaining notes are on the crystal's structure and ground state.", "Without a U, the gap in r²SCAN of a compound with moments on an open d shell can be several times too narrow."]}, "run_times": {"this_property": ["r²SCAN single point with electric field gradients (16 atoms, 128 k-points, spin-polarised): 34 s on 16 vCPUs (AMD EPYC).", "r²SCAN single point (16 atoms, 128 k-points, spin-polarised): 93 s on 16 vCPUs (Intel Xeon).", "Together these used 34 vCPU-minutes."]}}